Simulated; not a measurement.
{"formula": "Ag5Au3S4", "space_group": "P1", "property": "Bader charges", "method": {"name": "r²SCAN, with Bader's analysis of the density", "program": "our DFT code", "known_error": "In our tests on over 100 crystals, our DFT code's and VASP's mean charges of an element differed by 0.01 e in the median, and by about 0.3 e at most, in perchlorates, where our DFT code's match a calculation with all the electrons."}, "notes": ["Sites are numbered by element in the order of the structure's list, and are given only where an element's atoms differ by 0.05 e or more.", "A Bader charge is not an oxidation state: in a salt it's usually smaller, and in an alloy it also counts how the atoms share the space.", "Our own script averages the atoms' charges, and gives any maximum of the density on a bond between two like atoms of a non-metal or metalloid to those atoms.", "The values leave out spin–orbit coupling.", "The remaining notes are on the crystal's structure and ground state.", "r²SCAN puts Cu's and Ag's filled d levels too high, so such a compound's gap is typically 0.6 to 1.1 eV too narrow, and can close."], "caution": "The crystal's structure or ground state is in some doubt; see the notes after the results.", "values": {"mean_charges_e": {"Ag": 0.42, "Au": 0.06, "S": -0.58}, "charges_of_unlike_sites_e": {"Ag1": 0.4, "Ag2": 0.48, "Ag3": 0.45, "Ag4": 0.37, "Ag5": 0.42, "S1": -0.63, "S2": -0.62, "S3": -0.53, "S4": -0.53}, "mean_basin_volumes_Å3": {"Ag": 18.9, "Au": 24.4, "S": 21.0}}, "structure": {"cell": {"a": 4.853, "b": 5.395, "c": 10.101, "alpha": 93.04, "beta": 107.06, "gamma": 93.33}, "sites": [["Ag", "1a", 0, 0, 0], ["Ag", "1a", 0.1935, 0.257, 0.6865], ["Ag", "1a", 0.4726, 0.3396, 0.3743], ["Ag", "1a", 0.6096, -0.0032, 0.1691], ["Ag", "1a", 0.731, 0.4851, 0.0319], ["Au", "1a", 0.163, 0.7879, 0.2746], ["Au", "1a", 0.5572, 0.7282, 0.7748], ["Au", "1a", 0.8606, 0.765, 0.5306], ["S", "1a", 0.2845, 0.4856, 0.1308], ["S", "1a", 0.4328, 0.046, 0.9049], ["S", "1a", 0.7073, 0.4352, 0.639], ["S", "1a", 0.989, 0.0786, 0.4055]], "relaxed_in": "r²SCAN", "starting_structure": "a calculated one from the Alexandria database"}, "ground_state": {"method": "r²SCAN", "program": "our DFT code", "energy_above_hull_meV_per_atom": 28, "magnetic_order": "none"}, "notes_on_the_results": {"notes": ["The remaining notes are on the crystal's structure and ground state.", "The crystal's relaxation moved far from the starting structure."]}, "run_times": {"this_property": ["Our DFT code, r²SCAN single point with Bader charges (12 atoms, 160 k-points): 23 s on 16 vCPUs (AMD EPYC)."]}}